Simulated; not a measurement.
{"formula": "Bi5O2S5", "space_group": "C2/m", "property": "orbital make-up of the electronic states", "method": {"name": "r²SCAN, with Löwdin's projections of the states", "program": "our DFT code", "known_error": "In our tests on 61 crystals, our DFT code and VASP agreed within 0.05 eV on a centre and 1 point on a share nine times in ten, but another choice of orbitals often changes a share by 10 to 60% of itself, and typically moves a centre by 0.1 eV, or by 0.3 for an early metal's d and 0.7 for a metal's p."}, "notes": ["Our DFT code projects the states on free atoms' orbitals, made orthogonal by Löwdin's method, and our own script averages over energy, so counts and shares are approximate.", "A shell's centre is the mean energy of the middle 80% of its filled states, over all its element's atoms, and its marks are the means around their 10% and 90% points. Its count includes its share of the bonds, so a formally empty shell has one too.", "What a shell has below the lowest energy that is counted, as in the 2s bands of N, O and F, is left out, so its count can be short.", "Energies are from the Fermi level, and states are counted down to −12 eV, or −17 for Bi 6s. A shell may have gaps between its marks, so its centre is a mean and needn't be a level. Weight in a distant band can pull a mark far out, and the centre too.", "Densities of states are of both spins, and are converged to about 5%, except beside narrow peaks and in dips. Those at the Fermi level are averaged over about 0.1 eV, so beside a steep edge they take in its tail.", "The rest of the states lies in shells that aren't named, such as most elements' outer s, or in no orbital, as between the atoms.", "These states are calculated without spin–orbit coupling, which would split Bi 6p."], "values": {"filled_shells": {"Bi 6s": {"electrons_per_atom": 1.9, "centre_eV": -11.13, "lower_mark_eV": -14.2, "upper_mark_eV": -4.4}, "Bi 6p": {"electrons_per_atom": 1.8, "centre_eV": -4.74, "lower_mark_eV": -6.3, "upper_mark_eV": -1.7}, "O 2p": {"electrons_per_atom": 4.9, "centre_eV": -4.58, "lower_mark_eV": -6.6, "upper_mark_eV": -2.8}, "S 3p": {"electrons_per_atom": 4.6, "centre_eV": -3.7, "lower_mark_eV": -6.2, "upper_mark_eV": -2.1}}, "states_at_the_fermi_level_per_eV_per_atom": 0.22, "mean_states_per_eV_per_atom_in_ranges_from_the_fermi_level": {"−1.5 to 0 eV": 0.06, "−0.3 to 0 eV": 0.19, "0 to 0.3 eV": 0.27, "0 to 1.5 eV": 0.39}, "shares_at_the_fermi_level_percent": {"Bi 6p": 73, "S 3p": 11, "O 2p": 3, "Bi 6s": 1, "the rest": 12}, "states_at_the_fermi_level_per_eV_per_atom_of_its_element": {"Bi 6s": 0.006, "Bi 6p": 0.39, "O 2p": 0.044, "S 3p": 0.057}}, "structure": {"cell": {"a": 12.919, "b": 3.981, "c": 11.308, "beta": 108.56}, "sites": [["Bi", "2a", 0, 0, 0], ["Bi", "4i", 0.1134, 0, 0.4062], ["Bi", "4i", 0.3567, 0, 0.1875], ["O", "4i", 0.0453, 0, 0.8041], ["S", "2d", 0, 0.5, 0.5], ["S", "4i", 0.2573, 0, 0.6422], ["S", "4i", 0.3387, 0, 0.9476]], "relaxed_in": "r²SCAN", "starting_structure": "a calculated one from the Alexandria database"}, "ground_state": {"method": "r²SCAN", "program": "our DFT code", "energy_above_hull_meV_per_atom": 134, "magnetic_order": "none"}, "notes_on_the_results": {"notes": ["Within 1.5 eV of the Fermi level the density of states, per eV and atom and averaged over about 0.1 eV, is highest (0.66) at the upper end of that range. Unaveraged, it is under 0.002, as in a gap or a very light band, from about −1.43 to −0.83 eV."]}, "run_times": {"this_property": ["Our DFT code, r²SCAN single point with density of states (12 atoms, 10×10×10 k-mesh, 18×18×18 k-mesh for the density of states): 2.4 min on 16 vCPUs (AMD EPYC)."]}}